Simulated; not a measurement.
{"material": "amorphous Sc₃₇Al₃₆Hf₂₇ oxide", "family": "amorphous high-κ oxides", "design": {"base": "Hf", "second": "Sc", "second_percent": 37, "third": "Al", "third_percent": 36, "fourth": null, "fourth_percent": 0, "nitrogen": 0}, "nominal_atomic_percent": {"Al": 13.66, "Hf": 10.25, "O": 62.05, "Sc": 14.04}, "method": "One cell of this glass, which learned potentials quenched from the melt and DFT then relaxed. One cell's values scatter about the glass's. Springs kept the hot anions from pairing. So fast a quench leaves more disorder than a real glass has, and the composition may really crystallise or unmix. VASP then calculated the cells in r²SCAN+rVV10 at one k-point, without spin. A cell counts as relaxed if no force is over 0.15 eV/Å. A learned potential proposes how the ions follow a strain or a field, and directions in which it slides are pinned. That can leave one cell's modulus a fifth too high. The moduli are Voigt's averages, an upper bound. Neighbours are counted within 1.32 times the cation's usual distance to its three nearest anions, and their means are over the cations. The mean bond length averages each kind of bond's median. The formation energy is from the elements' crystals and molecules, whose runs had their own cutoff and k-meshes, with no correction. The electrons' responses are plain r²SCAN's. The spectrum is of independent electrons on a finer mesh, with the empty bands raised by HSE06's shift. Tauc's line is fitted where α is 30,000 to 200,000 per cm, and no gap is given where it ends well below the cells' lowest transitions. The index is at 633 nm, from ε∞ in a finite field, with that spectrum's dispersion.", "check_against_measurements": {"summary": "Against measurements on dense films and bulk glasses of oxides and oxynitrides, this method's mean error, and its root-mean-square error in a change, were: density 1% low and 5% (45 cases); Young's modulus 18% low and 21% (29 cases); index 1% high and 3% (34 cases); dielectric constant κ 3% low and 37% (76 cases); Tauc gap 13% low and 23% (31 cases, and 1 with no value). Over amorphous materials of all sorts, they were 1% high and 2% for 50 bond lengths, and 1% high and 13% for 53 coordination numbers. No formation energy or thermal conductivity was compared.", "properties": {"density": {"bar": "met", "least_change_taken_as_resolved": "12%"}, "Young's modulus": {"bar": "missed, with an error in a change of 21% (23% among films), against a bar of 11% and 64% for predicting no change", "least_change_taken_as_resolved": "26%"}, "refractive index": {"bar": "missed, with an error in a change of 4.1% among films, against a bar of 3.5% and 19% for predicting no change", "least_change_taken_as_resolved": "7%"}, "dielectric constant κ": {"bar": "missed, with an error in a change of 37% (45% among films), against a bar of 15% and 90% for predicting no change", "least_change_taken_as_resolved": "57%"}, "Tauc gap": {"bar": "missed, with an error in a change of 23%, against a bar of 9% and 39% for predicting no change", "least_change_taken_as_resolved": "26%"}, "mean bond length": {"bar": "missed, with an error in a change of 2.7% among films, against a bar of 2% and 22% for predicting no change", "least_change_taken_as_resolved": "4%"}, "mean coordination number": {"bar": "missed, with an error in a change of 13% (15% among films), against a bar of 10% and 69% for predicting no change", "least_change_taken_as_resolved": "17%"}}}, "atoms_in_the_cell": {"Al": 14, "Hf": 11, "O": 64, "Sc": 14}, "density_g_per_cm3": 5.54, "youngs_modulus_gpa": 153.518, "mean_coordination": 5.564, "mean_bond_length_angstrom": 2.024, "formation_energy_ev_per_atom": -3.586, "static_dielectric_constant": 14.758, "refractive_index": 1.961, "tauc_gap_ev": 5.835, "bulk_modulus_gpa": 129.129, "shear_modulus_gpa": 58.961, "electronic_dielectric_constant": 3.749, "hse06_gap_between_levels_at_gamma_ev": 5.598, "failures": [], "structure_from_the_learned_potential": {"cubic_cell_side_angstrom": 10.638, "positions_angstrom": {"Al": [[2.463, 0.544, 2.924], [3.953, 6.288, 4.141], [0.107, 0.025, 0.809], [5.056, 1.953, 1.763], [9.678, 7.236, 0.986], [3.597, 3.233, 4.503], [5.477, 0.976, 5.799], [6.962, 0.513, 3.59], [3.174, 7.422, 8.573], [4.393, 9.365, 4.694], [8.848, 4.037, 9.234], [1.174, 1.54, 5.307], [5.236, 5.373, 7.02], [8.979, 1.061, 8.44]], "Hf": [[6.411, 2.08, 9.357], [3.298, 2.72, 7.513], [10.411, 8.452, 8.971], [6.542, 4.019, 4.052], [7.443, 7.195, 8.711], [5.381, 9.668, 8.108], [8.867, 9.316, 6.398], [7.287, 4.941, 1.061], [7.012, 7.706, 3.442], [0.765, 5.383, 8.92], [8.963, 2.008, 5.174]], "O": [[7.978, 5.558, 9.741], [9.842, 4.823, 7.864], [4.907, 2.983, 3.223], [2.449, 3.947, 0.744], [2.907, 4.728, 3.761], [0.658, 7.214, 2.065], [5.51, 5.585, 0.329], [7.515, 3.412, 2.43], [0.478, 9.362, 7.183], [0.096, 2.924, 5.541], [10.536, 0.479, 4.846], [2.3, 1.952, 3.993], [4.434, 2.349, 5.812], [2.506, 7.245, 4.706], [8.172, 6.703, 4.731], [0.326, 4.833, 3.169], [10.438, 4.086, 10.145], [10.629, 1.757, 0.932], [7.826, 3.268, 10.608], [8.105, 2.715, 8.232], [6.289, 8.438, 1.673], [2.23, 4.007, 8.771], [5.444, 0.127, 9.949], [3.54, 6.684, 2.358], [5.337, 0.1, 4.139], [1.484, 7.144, 7.974], [3.423, 9.201, 8.758], [8.218, 3.971, 5.206], [6.996, 8.813, 7.199], [5.117, 7.798, 4.327], [0.025, 1.541, 8.75], [4.53, 10.006, 6.316], [6.414, 5.738, 2.923], [0.034, 6.054, 5.573], [6.928, 5.814, 7.292], [2.608, 3.885, 6.092], [5.169, 2.806, 0.192], [4.91, 3.926, 8.2], [8.681, 8.14, 10.326], [9.069, 9.877, 8.474], [2.144, 1.2, 6.696], [8.926, 5.817, 1.682], [3.354, 8.931, 1.033], [6.543, 0.88, 1.852], [5.039, 5.085, 5.225], [6.002, 8.257, 9.629], [10.216, 8.5, 4.833], [5.828, 1.047, 7.63], [1.032, 10.241, 2.27], [0.858, 9.824, 10.084], [9.183, 7.464, 7.54], [9.089, 10.329, 1.287], [6.859, 1.825, 4.91], [2.891, 9.778, 3.902], [8.691, 1.18, 3.328], [2.76, 1.428, 9.294], [7.889, 0.856, 9.975], [7.759, 9.623, 4.378], [3.211, 6.455, 10.039], [8.93, 8.103, 2.511], [4.339, 6.79, 7.472], [3.539, 1.023, 1.621], [8.651, 0.709, 6.648], [0.132, 6.823, 10.196]], "Sc": [[4.682, 7.396, 0.759], [8.51, 1.825, 1.317], [8.744, 5.588, 6.317], [9.905, 6.562, 3.594], [7.261, 9.669, 0.358], [1.101, 4.545, 4.94], [1.078, 7.764, 5.955], [9.7, 9.903, 3.363], [1.413, 0.236, 8.24], [3.988, 4.523, 10.163], [1.88, 5.299, 2.058], [3.532, 10.502, 10.521], [2.259, 8.315, 2.597], [1.193, 2.684, 10.28]]}}, "structure_relaxed_by_dft": {"cubic_cell_side_angstrom": 10.618, "positions_angstrom": {"Al": [[2.458, 0.504, 2.901], [3.982, 6.227, 4.117], [0.099, 0.017, 0.83], [5.015, 1.913, 1.727], [9.669, 7.252, 0.956], [3.523, 3.149, 4.452], [5.434, 0.926, 5.771], [6.94, 0.496, 3.569], [3.202, 7.36, 8.56], [4.383, 9.297, 4.693], [8.872, 4.064, 9.245], [1.068, 1.439, 5.295], [5.289, 5.33, 7.025], [8.895, 1.186, 8.42]], "Hf": [[6.336, 2.145, 9.299], [3.286, 2.626, 7.479], [10.552, 8.395, 8.927], [6.48, 4.0, 4.033], [7.505, 7.257, 8.711], [5.41, 9.69, 8.149], [9.075, 9.438, 6.4], [7.269, 4.934, 1.052], [7.009, 7.691, 3.436], [0.829, 5.341, 8.942], [8.822, 2.027, 5.244]], "O": [[8.012, 5.592, 9.754], [9.862, 4.845, 7.875], [4.858, 2.937, 3.188], [2.488, 3.927, 0.739], [2.905, 4.682, 3.738], [0.663, 7.194, 2.056], [5.523, 5.605, 0.27], [7.514, 3.408, 2.438], [0.684, 9.256, 7.107], [0.03, 2.857, 5.453], [10.317, 0.339, 5.13], [2.184, 1.885, 3.973], [4.348, 2.261, 5.736], [2.555, 7.209, 4.671], [8.172, 6.649, 4.684], [0.325, 4.794, 3.115], [10.453, 4.144, 10.206], [10.617, 1.75, 0.947], [7.85, 3.247, 10.596], [8.013, 2.828, 8.203], [6.28, 8.42, 1.675], [2.283, 3.969, 8.749], [5.348, 0.174, 9.961], [3.552, 6.641, 2.341], [5.322, 0.045, 4.106], [1.513, 7.079, 7.967], [3.51, 9.092, 8.783], [8.119, 3.973, 5.249], [7.164, 8.966, 7.366], [5.129, 7.746, 4.315], [10.531, 1.832, 8.734], [4.6, 9.916, 6.312], [6.364, 5.718, 2.891], [0.04, 5.982, 5.53], [6.954, 5.875, 7.3], [2.568, 3.81, 6.07], [5.168, 2.837, 0.21], [4.958, 3.864, 8.177], [8.763, 8.239, 10.227], [9.546, 10.102, 8.372], [2.042, 1.174, 6.689], [8.891, 5.845, 1.671], [3.33, 8.903, 1.068], [6.541, 0.874, 1.829], [5.054, 5.063, 5.229], [6.039, 8.27, 9.65], [10.254, 8.44, 4.778], [5.648, 1.123, 7.621], [0.98, 10.218, 2.324], [0.955, 9.859, 10.104], [9.255, 7.542, 7.519], [9.038, 10.356, 1.275], [6.771, 1.83, 4.856], [2.878, 9.747, 3.917], [8.697, 1.191, 3.372], [2.635, 1.39, 9.24], [7.792, 0.795, 9.805], [7.747, 9.595, 4.336], [3.168, 6.419, 10.042], [8.925, 8.111, 2.475], [4.344, 6.697, 7.478], [3.488, 1.005, 1.58], [8.386, 0.761, 6.712], [0.179, 6.822, 10.195]], "Sc": [[4.679, 7.393, 0.759], [8.53, 1.869, 1.373], [8.743, 5.592, 6.315], [9.895, 6.52, 3.557], [7.189, 9.72, 0.381], [1.084, 4.459, 4.895], [1.12, 7.668, 5.917], [9.652, 9.846, 3.359], [1.098, 0.354, 8.215], [4.006, 4.516, 10.116], [1.887, 5.286, 2.018], [3.386, 10.422, 10.441], [2.259, 8.26, 2.628], [1.214, 2.69, 10.301]]}}, "run_times": ["melt and quench on the learned potential PET-MAD-S 1.6 (with VASP's single points, to correct its pressure), 5 runs (100 to 103 atoms): 6,026 to 8,691 s each on 4 vCPUs (AMD EPYC).", "r²SCAN+rVV10 relaxation in VASP, 6 runs (100 to 103 atoms): 343 to 873 s each on 16 vCPUs (AMD EPYC, Intel Xeon).", "r²SCAN response to a field in VASP, 4 runs (100 to 103 atoms): 1,775 to 2,508 s each on 16 vCPUs (AMD EPYC).", "r²SCAN+rVV10 force constants in VASP, 4 runs (100 to 103 atoms): 590 to 774 s each on 16 vCPUs (AMD EPYC, Intel Xeon).", "r²SCAN+rVV10 elastic constants in VASP, 5 runs (100 to 103 atoms): 808 to 1,529 s each on 16 vCPUs (AMD EPYC, Intel Xeon).", "HSE06 levels in VASP, 4 runs (100 to 103 atoms): 258 to 341 s each on 16 vCPUs (AMD EPYC).", "r²SCAN optical spectrum in VASP, 4 runs (100 to 103 atoms): 468 to 917 s each on 16 vCPUs (AMD EPYC, Intel Xeon).", "r²SCAN+rVV10 elastic constants in VASP, with no result: 798 s on 16 vCPUs (Intel Xeon).", "melt and quench on the learned potential PET-MAD-S 1.6 (103 atoms): 8,009 s on 4 vCPUs (AMD EPYC)."]}